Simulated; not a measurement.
{"formula": "K2CuP", "space_group": "Cmcm", "property": "band gap under pressure", "method": {"name": "r²SCAN+rVV10, from cells of slightly less and more volume with the shape and atoms relaxed, at 0 K", "program": "dft", "known_error": "In our tests of r²SCAN on nine mostly stiff crystals without moments, the gap's dE/d ln V was on average 1.0 eV from the measured one and its dE/dP 7 meV per GPa, though a soft crystal's error per GPa can be many times that."}, "notes": ["The remaining notes are on the crystal's structure and ground state.", "The gap in r²SCAN+rVV10 is typically 20 to 30% too narrow, by our tests."], "caution": "Some of these results are doubtful; see the notes after them.", "structure": {"cell": {"a": 9.767, "b": 7.371, "c": 5.651}, "sites": [["K", "8g", 0.1684, 0.3571, 0.25], ["Cu", "4a", 0, 0, 0], ["P", "4c", 0, 0.7668, 0.25]], "relaxed_in": "r²SCAN+rVV10", "starting_structure": "a calculated one from the Materials Project"}, "values": {"gap_slope_with_pressure_meV_per_GPa": -13.0, "gap_slope_with_log_volume_eV": 0.36, "least_direct_gap_slope_with_log_volume_eV": 0.89, "hydrostatic_bulk_modulus_GPa": 27.4}, "ground_state": {"method": "r²SCAN+rVV10", "program": "dft", "energy_above_hull_meV_per_atom": 0, "band_gap_eV": 1.29, "magnetic_order": "none"}, "notes_on_the_results": {"notes": ["With 2% less and more volume (steps of 0.02 in ln V), and the shape and atoms relaxed, the pressure changes by +0.58 and −0.52 GPa, which is a bulk modulus of 27.4 GPa. Each 1% of volume changes a by 0.36%, b by 0.21% and c by 0.43%.", "The r²SCAN+rVV10 gap changes by −7 meV when squeezed and by +7 meV when stretched, so dE/d ln V is 0.36 eV and dE/dP is −13.0 meV per GPa.", "The least direct gap changes by −18 meV when squeezed and by +17 meV when stretched, so its dE/d ln V is 0.89 eV and its dE/dP is −32.4 meV per GPa.", "A slope of under 1 eV in the volume is within the method's error, so even its sign is unsure."]}, "run_times": {"this_property": ["r²SCAN+rVV10 relaxation in a fixed cell, 6 runs (8 atoms, 192 k-points): from 10 s (2 steps) to 16 s (4 steps) on 16 vCPUs (AMD EPYC), summing to 67 s.", "r²SCAN+rVV10 single point with band energies, 3 runs (8 atoms, 48 k-points, bands at 58 k-points): 11 to 14 s each on 4 vCPUs (AMD EPYC), summing to 37 s.", "Together these used 20 vCPU-minutes."]}}